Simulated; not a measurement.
{"formula": "BaMnO2Se", "space_group": "Cmcm", "property": "electric field gradients and quadrupole couplings", "method": {"name": "r²SCAN", "program": "dft", "known_error": "In our tests on 74 crystals, none a known magnet or with a U, 83 quadrupole couplings lay typically 10% from the measured ones, but small ones can be far off, and in four salts with nearly degenerate d orbitals Fe's Mössbauer splittings were mostly 1.6 to 3 times too large."}, "notes": ["The gradients are for atoms at rest. Vzz is the tensor's principal value of largest size. A coupling is the size of eQVzz/h, for the isotope's tabulated quadrupole moment Q (Stone, IAEA, INDC(NDS)-0833, 2021).", "The remaining notes are on the crystal's structure and ground state.", "r²SCAN can choose the wrong magnetic order, or give one to a crystal that really has none."], "caution": "The crystal's structure or ground state is in some doubt; see the notes after the results.", "structure": {"cell": {"a": 6.229, "b": 12.213, "c": 5.433}, "sites": [["Ba", "4c", 0, 0.1302, 0.25], ["Mn", "4c", 0, 0.5194, 0.25], ["O", "8e", 0.2977, 0, 0], ["Se", "4c", 0, 0.7141, 0.25]], "relaxed_in": "r²SCAN", "starting_structure": "a calculated one from the Alexandria database"}, "values": {"sites": {"Ba": {"Vzz_1e21_V_per_m2": -9.94, "asymmetry": 0.08, "isotope": "137Ba", "quadrupole_coupling_size_MHz": 56.7, "highest_NQR_line_MHz": 28.4}, "Mn": {"Vzz_1e21_V_per_m2": 10.8, "asymmetry": 0.04, "Vzz_axis": "along b", "isotope": "55Mn", "quadrupole_coupling_size_MHz": 85.8, "highest_NQR_line_MHz": 25.7}, "O": {"Vzz_1e21_V_per_m2": -4.21, "asymmetry": 0.49, "isotope": "17O", "quadrupole_coupling_size_MHz": 2.61, "highest_NQR_line_MHz": 0.75}, "Se": {"Vzz_1e21_V_per_m2": 42.9, "asymmetry": 0.02}}}, "ground_state": {"method": "r²SCAN", "program": "dft", "energy_above_hull_meV_per_atom": 99, "magnetic_order": "antiferromagnetic"}, "notes_on_the_results": {"notes": ["By Löwdin's projections, Mn's d orbitals hold 5.17 electrons, and dxy + dx²−y² − (dxz + dyz)/2 − dz² is −0.20, with z along the axis of Vzz. These counts move charge from anions to cations, so they compare only between sites with like neighbours, and to about 0.03 electron. A positive imbalance makes Vzz more positive, but uneven p orbitals, which aren't counted, often outweigh it.", "The gradients are those of the magnetic state, whose order, uneven filling of the orbitals or slight distortion can give a site a gradient or an asymmetry that the structure's symmetry forbids. Where it makes a site's atoms differ, the largest is given. Vzz runs from −4.21 to −3.39 at O. An NQR line leaves out the hyperfine field of that order, which would split it.", "The remaining notes are on the crystal's structure and ground state.", "The crystal's relaxation moved far from the starting structure.", "Without a U, the gap in r²SCAN of a compound with moments on an open d shell can be several times too narrow."]}, "run_times": {"this_property": ["r²SCAN single point with electric field gradients (20 atoms, 96 k-points, spin-polarised): 26 s on 16 vCPUs (AMD EPYC).", "r²SCAN single point (20 atoms, 96 k-points, spin-polarised): 30 s on 16 vCPUs (AMD EPYC).", "Together these used 15 vCPU-minutes."]}}